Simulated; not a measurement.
{"formula": "Sr2PtGeN", "space_group": "P2_1/m", "property": "plasma frequency and Fermi velocity", "method": {"name": "r²SCAN", "program": "The DFT code and BoltzTraP2 26.3.1", "known_error": "In our tests on 28 metals, its plasma frequencies missed the measured ones by 13% in the median and were mostly too high, most of all in the magnets Fe and FeSn, at 1.7 and 2.6 times the measured."}, "notes": ["BoltzTraP2 interpolated the bands from 654 irreducible k-points. The sums over the Fermi surface are at 300 K, without spin–orbit coupling. The plasma frequency is Drude's, unscreened. All electrons are taken to have one mean free path λ, which isn't calculated. Correlations that make electrons heavier are left out."], "values": {"plasma_frequency_eV": 3.01, "rms_fermi_velocity_1e5_m_per_s": 4.72, "resistivity_times_mean_free_path_1e-16_ohm_m2": 27.6, "lowest_plasma_frequency_eV": 1.22, "highest_plasma_frequency_eV": 4.71, "resistivity_times_mean_free_path_along_best_axis_1e-16_ohm_m2": 12.1, "resistivity_times_mean_free_path_along_worst_axis_1e-16_ohm_m2": 125}, "structure": {"cell": {"a": 6.662, "b": 4.129, "c": 9.027, "beta": 111.56}, "sites": [["Sr", "2e", 0.1775, 0.25, 0.373], ["Sr", "2e", 0.2164, 0.25, 0.9716], ["Pt", "2e", 0.6691, 0.25, 0.2913], ["Ge", "2e", 0.5157, 0.25, 0.7288], ["N", "2e", 0.8113, 0.25, 0.8341]], "relaxed_in": "r²SCAN", "starting_structure": "a calculated one from the Alexandria database"}, "ground_state": {"method": "r²SCAN", "program": "dft", "energy_above_hull_meV_per_atom": 86, "magnetic_order": "none"}, "notes_on_the_results": {"notes": ["The plasma frequency is 4.71 eV along b, 1.89 at 8° from the normal to the bc plane and 1.22 at 8° from c, with a root mean square of 3.01. On their own k-mesh, these sums have 0.36 states per eV and atom at the Fermi level.", "The resistivity times λ is 12.1 × 10⁻¹⁶ Ω m² along b, 55.1 at 9° from the normal to the bc plane and 125 at 9° from c, with a harmonic mean of 27.6."]}, "run_times": {"this_property": ["r²SCAN single point with band energies, 5 runs (10 atoms, 200 k-points): from 13 s (bands at 250 k-points) to 24 s (bands at 95 k-points) on 16 vCPUs, summing to 92 s.", "BoltzTraP2, band interpolation and Boltzmann transport, 3 runs (10 atoms, 4 bands): from 3 s (95 irreducible k-points) to 5 s (654 irreducible k-points) on 4 vCPUs (AMD EPYC), summing to 12 s.", "Together these used 25 vCPU-minutes."]}}